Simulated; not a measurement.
{"formula": "BaTiO3", "space_group": "P6_3/mmc", "property": "surface energy and band edges", "of": {"face": "(1 1 -2 6)", "terminations": ["O (out of Ti3O6), with Ba0.5O2 (out of BaO3) at 0.93 Å, Ba at 1.09 Å, Ti3O5 (out of Ti3O6) at 1.84 Å and Ba at 2.60 Å beneath it as cut", "O (out of Ti3O6), with Ba0.5O (out of BaO3) at 0.92 Å, Ba at 1.09 Å, Ti3O5 (out of Ti3O6) at 1.84 Å and Ba at 2.60 Å beneath it as cut"]}, "method": {"name": "r²SCAN on a slab", "program": "dft"}, "notes": ["The cut isn't flat, but goes round some atoms.", "The cut breaks 29.2 Ba–O (2.81 to 2.99 Å) and 8.2 Ti–O (1.99 to 2.00 Å) bonds per nm², for the two new faces together.", "The slab's two sides differ, so its energy and stress are their means, and any pair of numbers is in the order of the terminations.", "The slab is bare and stoichiometric. A learned potential (PET-OMat) chose its cut.", "The remaining notes are on the crystal's structure and ground state.", "The crystal lies 8 meV per atom above another structure of this formula, a measured one (COD 9016624) in space group R3m.", "A real form can lie above another if it is made at high pressure or temperature. DFT can also misrank two forms, as r²SCAN puts rutile above anatase, and hcp Co above bcc.", "The gap in r²SCAN is typically 20 to 30% too narrow, by our tests."], "caution": "Some of these results are doubtful; see the notes after them.", "structure": {"cell": {"a": 5.727, "c": 13.954}, "sites": [["Ba", "2b", 0, 0, 0.25], ["Ba", "4f", "1/3", "2/3", 0.097], ["Ti", "2a", 0, 0, 0], ["Ti", "4f", "1/3", "2/3", 0.6537], ["O", "6h", 0.5179, 0.0358, 0.25], ["O", "12k", 0.1652, 0.3304, 0.5806]], "relaxed_in": "r²SCAN", "starting_structure": "a measured one from the Crystallography Open Database", "slab": {"atoms": 270, "thickness_A": 16.2, "surface_cell": {"a": 9.92, "b": 22.13, "gamma": 90.0}}}, "values": {"mean_surface_energy_J_per_m2": null, "ionisation_energy_eV": null, "electron_affinity_eV": null}, "ground_state": {"method": "r²SCAN", "program": "dft", "energy_above_hull_meV_per_atom": 8, "magnetic_order": "none"}, "notes_on_the_results": {"notes": ["As cut, the slab has an electric field inside, from a polar cut or from charge that passes between its sides, and it wasn't relaxed. Another termination of this face needn't have one. Such a field tilts a slab's levels, and makes its energy depend on its thickness. So its figures are unreliable, and none is given as a value."], "on_the_method": {"known_error": "None applies, since it gives no value."}}, "run_times": {"this_property": ["The learned potential PET-OMat, first guess at the structure, which DFT may not use (30 atoms): 10 s on 4 vCPUs (Intel Xeon).", "The learned potential PET-OMat, screening and relaxations of candidate slabs, 7 runs: from 14 s (at most 128 atoms) to 6.7 min (at most 200 atoms, 5 faces) on 16 vCPUs, summing to 23 min.", "r²SCAN single point, 25 runs: from 16 s (90 atoms, 3 k-points, cell with vacuum) to 15 min (150 atoms, 40 k-points, cell with vacuum) on 16 vCPUs (AMD EPYC), summing to 92 min.", "r²SCAN single point, 4 runs (30 atoms): from 17 s (40 k-points) to 35 s (48 k-points) on 4 vCPUs (AMD EPYC), summing to 1.8 min.", "r²SCAN single point, 2 runs (270 atoms, 18 k-points, cell with vacuum): 17 to 21 min each on 32 vCPUs (Intel Xeon).", "r²SCAN relaxation in a fixed cell, 8 runs (cell with vacuum): from 28 s (90 atoms, 6 k-points, 6 steps) to 3.0 min (150 atoms, 6 k-points, 10 steps) on 16 vCPUs (AMD EPYC), summing to 12 min.", "r²SCAN single point with band energies, 4 runs (150 atoms, 8 k-points, bands at 18 k-points, cell with vacuum): 2.7 to 5.3 min each on 16 vCPUs (AMD EPYC), summing to 16 min.", "r²SCAN single point with band energies (30 atoms, 32 k-points, bands at 1 k-point): 17 s on 4 vCPUs (AMD EPYC).", "HSE06 single point (30 atoms, 32 k-points): 21 s on 16 vCPUs (AMD EPYC).", "HSE06 single point, 4 runs (90 atoms, 3 k-points, cell with vacuum): 2.0 to 3.2 min each on 16 vCPUs (AMD EPYC), summing to 9.8 min.", "Together these used 61 vCPU-hours.", "These runs were for 9 cuts of its faces together."]}}